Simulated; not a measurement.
{"formula": "CrSiSe3", "space_group": "R-3", "property": "dielectric response", "method": {"name": "r²SCAN+rVV10 finite displacements for the vibrations and the Born charges, by forces and Berry phases, and PBEsol+U (U = 2.8 eV on Cr) perturbation theory for the electronic permittivity, at 0 K, in its magnetic order", "program": "dft", "known_error": "In our tests on magnetic insulators, nearly all with a U, PBEsol's electronic permittivity on its own structures was typically 17% above the measured one (17 crystals, whose mean errors ran from 5 to 40%), and in CrN, where it stood in as it does here, both permittivities were about 35% above those of one measured film, but no tested crystal was made of layers or chains."}, "notes": ["The indices and the reflectance, at normal incidence, hold well below the gap and above the vibrations, and the polarisability is by Clausius and Mossotti's relation. A single permittivity is a mean over directions, and the single index and the reflectance follow from the mean electronic permittivity. The principal indices are listed lowest first, and the birefringence is their spread.", "Tensors have x along a and y in the plane of a and b, and a Born tensor is that of the atom at its site's listed position, with a row for each direction of the field.", "The listed frequencies are harmonic, at Γ and transverse, with each degenerate set given once. Stability away from Γ wasn't calculated.", "The remaining notes are on the crystal's structure and ground state.", "Without a U, the gap in r²SCAN+rVV10 of a compound with moments on an open d shell can be several times too narrow.", "r²SCAN+rVV10 can choose the wrong magnetic order, or give one to a crystal that really has none."], "caution": "Some of these results are doubtful; see the notes after them.", "structure": {"cell": {"a": 6.215, "c": 19.743}, "sites": [["Cr", "6c", 0, 0, 0.1663], ["Si", "6c", 0, 0, 0.4434], ["Se", "18f", 0.0014, 0.3588, 0.4171]], "relaxed_in": "r²SCAN+rVV10", "starting_structure": "a calculated one, made by putting other elements into a structure from the Materials Project or the Crystallography Open Database and relaxing it with the learned potential PET-OMat"}, "values": {"static_permittivity": 11.9, "electronic_permittivity": 10.4, "ionic_permittivity": 1.48, "refractive_index": 3.23, "principal_refractive_indices": [2.606, 3.501, 3.501], "birefringence": 0.895, "reflectance_below_the_gap": 0.278, "electronic_polarisability_Å3_per_formula_unit": 19.9, "static_permittivity_tensor": [[14.4, 0, 0], [0, 14.4, 0], [0, 0, 6.98]], "electronic_permittivity_tensor": [[12.3, 0, 0], [0, 12.3, 0], [0, 0, 6.79]], "born_charges_e": [{"site": "Cr", "mean": 1.53, "tensor": [[1.98, -0.01, 0], [0.01, 1.98, 0], [0, 0, 0.62]]}, {"site": "Si", "mean": 1.9, "tensor": [[2.62, 0.02, 0], [-0.02, 2.62, 0], [0, 0, 0.46]]}, {"site": "Se", "mean": -1.14, "tensor": [[-1.49, 0.09, 0.3], [0.09, -1.58, -0.39], [0.14, -0.15, -0.36]]}], "infrared_active_frequencies_cm-1": [123, 136, 160, 160, 245, 252, 303, 430], "permittivity_that_each_adds": [0.38, 0.03, 0.01, 0.0, 0.59, 0.0, 0.03, 0.45], "other_optical_frequencies_cm-1": [115, 118, 125, 164, 167, 214, 230, 230, 414, 576], "highest_polar_longitudinal_frequency_cm-1": 442}, "ground_state": {"method": "r²SCAN+rVV10", "program": "dft", "energy_above_hull_meV_per_atom": 0, "magnetic_order": "antiferromagnetic"}, "notes_on_the_results": {"notes": ["Those differ slightly, which adds to the error of any difference between the runs, and can by itself fail a check.", "Perturbation theory here doesn't take r²SCAN with spin, so the electronic permittivity is PBEsol+U's, on the same structure. HSE06 gave no electronic permittivity. The response to a field didn't converge with the k-points of our usual mesh, and no finer one was run. So PBEsol stood in for HSE06, with a U of 2.8 eV on Cr. In our tests PBEsol+U's value was 8 to 34% above HSE06's in seven magnets, and 81% in one with a narrow gap, so it doesn't compare well with another crystal's in HSE06.", "Of the 1.48 that the ions add to the mean permittivity, 0.59 comes from the vibration at 245 cm⁻¹ (kinetic energy 79% Cr and 21% Se), 0.45 from that at 430 cm⁻¹ (81% Si and 19% Se) and 0.38 from that at 123 cm⁻¹ (92% Se). The polar vibrations' mean frequency, weighted by what each adds and taken over inverse squares, is 194 cm⁻¹.", "The lowest optical vibration's kinetic energy is 80% Se and 20% Cr, and the highest one's 99% Si.", "The structure's symmetry forbids piezoelectricity.", "For comparison, the crystal was relaxed again and calculated wholly in PBEsol, with a U of 2.8 eV on Cr, without dispersion forces. Its volume there is 0.7% larger. Its gap on the k-mesh is then 1.04 eV. That gives a mean electronic permittivity of 10.31 and a static one of 11.5, with the lowest vibration at 102 cm⁻¹. That relaxation, and any run in PBEsol with phonons or Berry phases, count in this record's times, but not in its values.", "A separate calculation in HSE06, on the structure that is given, and free to go on to a finer k-mesh, gave a mean electronic permittivity of 8.08."]}, "run_times": {"this_property": ["r²SCAN+rVV10 finite-difference Γ-point phonons with their ground state (10 atoms, 81 k-points, spin-polarised): 2.9 min on 16 vCPUs (AMD EPYC).", "r²SCAN+rVV10 single point with Berry-phase polarisation, 11 runs (10 atoms, 5×5×5 k-mesh, spin-polarised): 6 to 24 s each on 16 vCPUs (AMD EPYC), summing to 3.6 min.", "HSE06 single point (10 atoms, 25 k-points, spin-polarised): 23 s on 16 vCPUs (AMD EPYC).", "HSE06 DFPT permittivity and Born charges with their ground state (10 atoms, 25 k-points, spin-polarised): 14 min on 32 vCPUs (AMD EPYC).", "PBEsol+U single point, 2 runs (10 atoms, spin-polarised): 11 s (50 k-points) and 31 s (196 k-points) on 4 vCPUs (AMD EPYC).", "PBEsol+U single point with band energies, 2 runs (10 atoms, 196 k-points, bands at 64 k-points, spin-polarised): 16 to 17 s each on 16 vCPUs (AMD EPYC).", "PBEsol+U single point with band energies, 4 runs (10 atoms, 196 k-points, spin-polarised): from 31 s to 37 s (both of those: bands at 30 k-points) on 4 vCPUs (AMD EPYC), summing to 2.2 min.", "PBEsol+U DFPT permittivity and Born charges with their ground state (10 atoms, 25 k-points, spin-polarised): 2.6 min on 4 vCPUs (AMD EPYC).", "PBEsol+U DFPT permittivity and Born charges with their ground state (10 atoms, 100 k-points, further k-points of its own for the field's response, spin-polarised): 47 s on 16 vCPUs (AMD EPYC).", "PBEsol+U relaxation (10 atoms, 50 k-points, spin-polarised, 8 steps): 26 s on 4 vCPUs (AMD EPYC).", "PBEsol+U relaxation (10 atoms, 196 k-points, spin-polarised, 2 steps): 15 s on 16 vCPUs (AMD EPYC).", "PBEsol+U DFPT Γ-point phonons, permittivity and Born charges with their ground state (10 atoms, 100 k-points, further k-points of its own for the field's response, spin-polarised): 89 s on 16 vCPUs (AMD EPYC).", "Together these used 11 vCPU-hours."]}}